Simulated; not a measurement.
{"formula": "BaTiO3", "space_group": "P4mm", "property": "the elastic constants, and the bulk, shear and Young's moduli", "method": {"name": "small strains, starting from the crystal as relaxed in SCAN", "program": "VASP 6.6.1", "run_in": "SCAN", "as_run": ["VASP strained the relaxed crystal, in SCAN."], "in_general": "The cell is strained slightly along each independent direction, its atoms are relaxed, and the elastic constants are read from the stresses, in the ground state's own method and magnetic order. The moduli are Hill's means for a dense polycrystal at 0 K. They say how a perfect crystal gives at first, and nothing of when it yields or breaks. Our DFT code, VASP or ABINIT gives the forces and stresses, and our own scripts fit the constants to them. Outside our DFT code they also relax the atoms, and they correct VASP's stress for its cutoff."}, "notes": ["VASP strained the relaxed crystal, in SCAN."], "caution": "Some of these results are doubtful; see the notes after them.", "structure": {"cell": {"a": 3.966, "c": 4.118}, "sites": [["Ba", "1a", 0, 0, 0], ["Ti", "1b", 0.5, 0.5, 0.4832], ["O", "1b", 0.5, 0.5, 0.0423], ["O", "2c", 0.5, 0, 0.5253]], "relaxed_in": "SCAN", "starting_structure": "a measured one from the Crystallography Open Database"}, "values": {"bulk_modulus_in_GPa": null, "shear_modulus_in_GPa": null, "Young's_modulus_in_GPa": null}, "notes_on_the_results": {"notes": ["Stiffness: no reliable result. Two cells with opposite strains lie on average 0.64 meV per atom lower than they would if their stress were linear in the strain, so the stresses give no reliable elastic constants. That happens where the atoms are about to shift off their places, and any strain of that kind tips them.", "A linear fit to the stresses all the same gives, in GPa, C₁₁ = 295, C₁₂ = 104, C₁₃ = 90.5, C₃₃ = 136, C₄₄ = 85.8, C₆₆ = 131 (atoms relaxed under strains of about 1%, x along a and y in the plane of a and b). Hill's mean of those gives a bulk modulus of 133 GPa and a shear modulus of 83.9 GPa. These numbers may be far off, and don't count as results."]}, "run_times": {"this_calculation": ["The learned potential PET-OMat, finite-difference Hessian to precondition DFT's relaxation, 5 runs (5 atoms): 8 to 9 s each on 4 vCPUs (AMD EPYC), summing to 42 s.", "VASP, SCAN relaxation in a fixed cell for the elastic constants, 2 runs (5 atoms, 250 k-points): 7.1 min (11 steps) and 7.8 min (13 steps) on 16 vCPUs (AMD EPYC).", "VASP, SCAN relaxation in a fixed cell for the elastic constants, 3 runs (5 atoms, 250 k-points): from 2.1 min (3 steps) to 3.0 min (4 steps) on 4 vCPUs (AMD EPYC), summing to 8.1 min.", "Together these used 4.6 vCPU-hours."]}}